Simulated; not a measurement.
{"series": "Pb through sheets with two chalcogen vacancies, one in each face and as close as they can be", "what_changes": "the sheet", "about": "These values are gathered from the members' own records, and the series may have further members that aren't given here. A pair of members is compared in the methods that have both. The methods disagree on it if two put it in opposite orders, each by more than any stated margin, and it's otherwise too close to tell if one is within that margin. Signs are counted likewise. A percentage is null where the mean size is within the margin. Agreement between methods doesn't show that they're right.", "quantities": [{"quantity": "the atom's binding energy in the deepest minimum that was found at the opening with the sheet's atoms in their places, from the free atom (positive where it binds), in eV", "methods_and_checks": ["Plane-wave PAW DFT in our DFT code, on a neutral, free-standing sheet. r²SCAN+rVV10 (in TaS₂ and NbS₂, rev-vdW-DF2) relaxed the minima and paths, which the learned potential PET-MAD-S 1.6 proposed, and the other functionals are single points at its structures. The barriers are unchecked, as we found no measured one for a metal's passage through a known opening. Against related measurements, mostly on supported sheets or bulk crystals, r²SCAN+rVV10 missed two of our marks. Taking a top under the free atom's energy plus 0.3 eV as passable, it gave 4 of 5 reported outcomes (3 of them inferred with DFT's help), but not the only one that was blocked, Au at bilayer silica. For K on graphene it gave a binding 46% (0.46 eV) stronger, and a height just over 7% lower, than those on graphite, against marks of 25% and 7%. It met our marks on 6 bond lengths in graphene's holes (1.2% off on average; 4 are EXAFS fits of N-doped carbon powders) and on adatoms' sites and magnetism (5 of 6 right, but not Co's site). The search can miss a lower path or minimum. A second one, with other random starts and twice the effort, moved 5 of 58 random cases' barriers by over 0.1 eV: one down by 0.4 eV (53%), and four up by 8 to 14%. Another learned potential led DFT to a barrier over 0.1 eV lower in 2 of 27 (by 4 to 5%), and to such a deeper minimum in 1 of 28 (by 7% of its binding). Cells about twice as large moved 10 barriers by 0.05 eV on average (1.5% of their mean, but 45% of the smallest), and their binding energies by up to 7%, though the cases that depend most on the k-mesh weren't among them. In 4 cases VASP, on the same structures, differed by up to 0.02 eV in the barrier (at most 8%) and up to 0.13 eV in the binding energy (29% of that one)."], "members": [{"member": "monolayer 1H-MoSe₂", "r²SCAN+rVV10": 3.0, "HSE06+rVV10": 3.35, "rev-vdW-DF2": 2.98, "RPBE": 2.1}, {"member": "monolayer 1H-MoS₂", "r²SCAN+rVV10": 3.05, "HSE06+rVV10": 3.4, "rev-vdW-DF2": 3.05, "RPBE": 2.17}, {"member": "monolayer 1H-MoTe₂", "r²SCAN+rVV10": 3.08, "HSE06+rVV10": 3.47, "rev-vdW-DF2": 3.1, "RPBE": 2.23}, {"member": "monolayer 1H-NbS₂", "note": "In rev-vdW-DF2 a minimum with an atom of the sheet out of its place lies 0.53 eV deeper.", "rev-vdW-DF2": 4.04, "r²SCAN+rVV10": 3.98, "RPBE": 3.25}, {"member": "monolayer 1H-TaS₂", "note": "In rev-vdW-DF2 a minimum with an atom of the sheet out of its place lies 0.4 eV deeper.", "rev-vdW-DF2": 3.96, "r²SCAN+rVV10": 3.89, "RPBE": 3.14}, {"member": "monolayer 1H-WSe₂", "r²SCAN+rVV10": 2.7, "HSE06+rVV10": 3.01, "rev-vdW-DF2": 2.7, "RPBE": 1.81}, {"member": "monolayer 1H-WS₂", "r²SCAN+rVV10": 2.69, "HSE06+rVV10": 2.99, "rev-vdW-DF2": 2.7, "RPBE": 1.81}, {"member": "monolayer 1T-HfSe₂", "note": "The finer k-mesh moved r²SCAN+rVV10's barrier from 0.47 to 0.39 eV, so it probably depends on the cell's size too. On that mesh the guest leaves a band partly filled, which at this coverage costs an energy that a lone atom wouldn't pay. ", "r²SCAN+rVV10": 2.83, "HSE06+rVV10": 2.96, "rev-vdW-DF2": 2.92, "RPBE": 2.21}, {"member": "monolayer 1T-HfS₂", "r²SCAN+rVV10": 2.78, "HSE06+rVV10": 2.92, "rev-vdW-DF2": 2.84, "RPBE": 2.2}, {"member": "monolayer 1T-PtSe₂", "note": "The finer k-mesh moved r²SCAN+rVV10's binding energy from 3.87 to 4.17 eV, so it probably depends on the cell's size too.", "r²SCAN+rVV10": 4.17, "HSE06+rVV10": 4.32, "RPBE": 3.12}, {"member": "monolayer 1T-PtS₂", "r²SCAN+rVV10": 4.01, "HSE06+rVV10": 4.21, "rev-vdW-DF2": 3.85, "RPBE": 3.0}, {"member": "monolayer 1T-SnS₂", "r²SCAN+rVV10": 3.37, "HSE06+rVV10": 3.5, "rev-vdW-DF2": 3.46, "RPBE": 2.69}, {"member": "monolayer 1T-TiS₂", "r²SCAN+rVV10": 2.97, "HSE06+rVV10": 3.03, "rev-vdW-DF2": 3.04, "RPBE": 2.31}, {"member": "monolayer 1T-ZrS₂", "note": "The finer k-mesh moved r²SCAN+rVV10's barrier from 1.31 to 1.12 eV, so it probably depends on the cell's size too. On that mesh the guest leaves a band partly filled, which at this coverage costs an energy that a lone atom wouldn't pay. ", "r²SCAN+rVV10": 2.79, "HSE06+rVV10": 2.86, "rev-vdW-DF2": 2.82, "RPBE": 2.17}]}, {"quantity": "the barrier for one neutral atom to pass through, from where it lands on the upper face (0 where it falls into the opening; a low one can hide a deep trap, as it leaves out the energy to get away), in eV", "methods_and_checks": ["Plane-wave PAW DFT in our DFT code, on a neutral, free-standing sheet. r²SCAN+rVV10 (in TaS₂ and NbS₂, rev-vdW-DF2) relaxed the minima and paths, which the learned potential PET-MAD-S 1.6 proposed, and the other functionals are single points at its structures. The barriers are unchecked, as we found no measured one for a metal's passage through a known opening. Against related measurements, mostly on supported sheets or bulk crystals, r²SCAN+rVV10 missed two of our marks. Taking a top under the free atom's energy plus 0.3 eV as passable, it gave 4 of 5 reported outcomes (3 of them inferred with DFT's help), but not the only one that was blocked, Au at bilayer silica. For K on graphene it gave a binding 46% (0.46 eV) stronger, and a height just over 7% lower, than those on graphite, against marks of 25% and 7%. It met our marks on 6 bond lengths in graphene's holes (1.2% off on average; 4 are EXAFS fits of N-doped carbon powders) and on adatoms' sites and magnetism (5 of 6 right, but not Co's site). The search can miss a lower path or minimum. A second one, with other random starts and twice the effort, moved 5 of 58 random cases' barriers by over 0.1 eV: one down by 0.4 eV (53%), and four up by 8 to 14%. Another learned potential led DFT to a barrier over 0.1 eV lower in 2 of 27 (by 4 to 5%), and to such a deeper minimum in 1 of 28 (by 7% of its binding). Cells about twice as large moved 10 barriers by 0.05 eV on average (1.5% of their mean, but 45% of the smallest), and their binding energies by up to 7%, though the cases that depend most on the k-mesh weren't among them. In 4 cases VASP, on the same structures, differed by up to 0.02 eV in the barrier (at most 8%) and up to 0.13 eV in the binding energy (29% of that one)."], "members": [{"member": "monolayer 1H-MoS₂", "r²SCAN+rVV10": 4.55, "HSE06+rVV10": 3.9, "rev-vdW-DF2": 4.58, "RPBE": 4.98}, {"member": "monolayer 1H-MoTe₂", "note": "In r²SCAN+rVV10 the opening holds the atom 1.9 eV more tightly than the perfect sheet does, so getting away costs more than passing.", "r²SCAN+rVV10": 1.11, "HSE06+rVV10": 0.85, "rev-vdW-DF2": 1.23, "RPBE": 1.24}, {"member": "monolayer 1H-NbS₂", "rev-vdW-DF2": 2.47, "r²SCAN+rVV10": 2.56, "RPBE": 2.56}, {"member": "monolayer 1H-TaS₂", "rev-vdW-DF2": 2.79, "r²SCAN+rVV10": 2.73, "RPBE": 2.98}, {"member": "monolayer 1H-WSe₂", "r²SCAN+rVV10": 3.57, "HSE06+rVV10": 3.31, "rev-vdW-DF2": 3.62, "RPBE": 3.89}, {"member": "monolayer 1H-WS₂", "r²SCAN+rVV10": 5.41, "HSE06+rVV10": 4.94, "rev-vdW-DF2": 5.6, "RPBE": 6.09}, {"member": "monolayer 1T-HfSe₂", "note": "In r²SCAN+rVV10 the opening holds the atom 1.0 eV more tightly than the perfect sheet does, so getting away costs more than passing. The finer k-mesh moved r²SCAN+rVV10's barrier from 0.47 to 0.39 eV, so it probably depends on the cell's size too. On that mesh the guest leaves a band partly filled, which at this coverage costs an energy that a lone atom wouldn't pay. ", "r²SCAN+rVV10": 0.39, "HSE06+rVV10": 0.16, "rev-vdW-DF2": 0.61, "RPBE": 0.92}, {"member": "monolayer 1T-HfS₂", "note": "In r²SCAN+rVV10 the cell's moment is 0 μB at the upper landing and 2 at the top, so the barrier assumes that the spin changes freely on the way.", "r²SCAN+rVV10": 1.16, "HSE06+rVV10": 0.91, "rev-vdW-DF2": 1.31, "RPBE": 1.74}, {"member": "monolayer 1T-PtSe₂", "note": "In r²SCAN+rVV10 the opening holds the atom 2.6 eV more tightly than the perfect sheet does, so getting away costs more than passing. The finer k-mesh moved r²SCAN+rVV10's binding energy from 3.87 to 4.17 eV, so it probably depends on the cell's size too.", "r²SCAN+rVV10": 1.31, "HSE06+rVV10": 1.28, "rev-vdW-DF2": 1.34, "RPBE": 1.44}, {"member": "monolayer 1T-PtS₂", "note": "In r²SCAN+rVV10 the opening holds the atom 2.4 eV more tightly than the perfect sheet does, so getting away costs more than passing. ", "r²SCAN+rVV10": 2.01, "HSE06+rVV10": 1.82, "rev-vdW-DF2": 2.14, "RPBE": 2.28}, {"member": "monolayer 1T-SnS₂", "note": "A trap lies on the path, out of which the atom has to climb about 1.9 eV in r²SCAN+rVV10, more than the barrier from above.", "r²SCAN+rVV10": 1.49, "HSE06+rVV10": 1.5, "rev-vdW-DF2": 1.14, "RPBE": 1.05}, {"member": "monolayer 1T-TiS₂", "r²SCAN+rVV10": 1.59, "HSE06+rVV10": 1.56, "rev-vdW-DF2": 1.4, "RPBE": 1.58}, {"member": "monolayer 1T-ZrS₂", "note": "In r²SCAN+rVV10 the cell's moment is 4 μB at the upper landing and 0 at the top, so the barrier assumes that the spin changes freely on the way. The finer k-mesh moved r²SCAN+rVV10's barrier from 1.31 to 1.12 eV, so it probably depends on the cell's size too. On that mesh the guest leaves a band partly filled, which at this coverage costs an energy that a lone atom wouldn't pay. ", "r²SCAN+rVV10": 1.12, "HSE06+rVV10": 0.75, "rev-vdW-DF2": 1.14, "RPBE": 1.55}], "agreement": {"margin": 0.1, "all methods": {"on_each_member's_sign": {"agree": 13, "disagree": 0}, "on_each_pair's_order": {"agree": 65, "disagree": 7, "too_close_to_tell": 6}}, "rev-vdW-DF2 against r²SCAN+rVV10": {"on_each_member's_sign": {"agree": 13, "disagree": 0}, "on_each_pair's_order": {"agree": 67, "too_close_to_tell": 9}, "mean_difference": 0.0285, "mean_absolute_difference_as_percent_of_the_mean_size": 5.6, "mean_absolute_difference_in_changes_between_members_as_percent_of_their_mean_size": 10.5}, "RPBE against r²SCAN+rVV10": {"on_each_member's_sign": {"agree": 13, "disagree": 0}, "on_each_pair's_order": {"agree": 66, "disagree": 7, "too_close_to_tell": 5}, "mean_difference": 0.254, "mean_absolute_difference_as_percent_of_the_mean_size": 14.5, "mean_absolute_difference_in_changes_between_members_as_percent_of_their_mean_size": 20.6}, "HSE06+rVV10 against r²SCAN+rVV10": {"on_each_member's_sign": {"agree": 11, "disagree": 0}, "on_each_pair's_order": {"agree": 51, "disagree": 0}, "mean_difference": -0.248, "mean_absolute_difference_as_percent_of_the_mean_size": 11.6, "mean_absolute_difference_in_changes_between_members_as_percent_of_their_mean_size": 13.0}}}]}